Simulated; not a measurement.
{"formula": "Ti3TeSe6", "space_group": "P-3m1", "property": "electric field gradients and quadrupole couplings", "method": {"name": "r²SCAN+rVV10", "program": "dft", "known_error": "In our tests on 74 crystals, none a known magnet or with a U, 83 quadrupole couplings lay typically 10% from the measured ones, but small ones can be far off, and in four salts with nearly degenerate d orbitals Fe's Mössbauer splittings were mostly 1.6 to 3 times too large."}, "notes": ["The gradients are for atoms at rest. Vzz is the tensor's principal value of largest size. A coupling is the size of eQVzz/h, for the isotope's tabulated quadrupole moment Q (Stone, IAEA, INDC(NDS)-0833, 2021). A site's number counts its element's sites in the structure's order.", "Spin–orbit coupling is left out, which can move the gradients at and beside Te. In our tests it moved some heavy elements' by next to nothing, and Bi's in Bi₂Se₃ by over half.", "The gradients are those of the magnetic state, whose order, uneven filling of the orbitals or slight distortion can give a site a gradient or an asymmetry that the structure's symmetry forbids. Where it makes a site's atoms differ, the largest is given. An NQR line leaves out the hyperfine field of that order, which would split it."], "caution": "Some of these results are doubtful; see the notes after them.", "structure": {"cell": {"a": 3.489, "c": 22.381}, "sites": [["Ti", "1a", 0, 0, 0], ["Ti", "2c", 0, 0, 0.2745], ["Te", "1b", 0, 0, 0.5], ["Se", "2d", "1/3", "2/3", 0.069], ["Se", "2d", "1/3", "2/3", 0.3436], ["Se", "2d", "1/3", "2/3", 0.7946]], "relaxed_in": "r²SCAN+rVV10", "starting_structure": "a calculated one from the Open Quantum Materials Database"}, "values": {"sites": {"Ti1": {"Vzz_1e21_V_per_m2": -2.53, "asymmetry": 0.0, "Vzz_axis": "along c", "isotope": "49Ti", "quadrupole_coupling_size_MHz": 15.1, "highest_NQR_line_MHz": 3.23}, "Ti2": {"Vzz_1e21_V_per_m2": -2.47, "asymmetry": 0.0, "Vzz_axis": "along c", "isotope": "49Ti", "quadrupole_coupling_size_MHz": 14.7, "highest_NQR_line_MHz": 3.16}, "Te": {"Vzz_1e21_V_per_m2": -76.6, "asymmetry": 0.0}, "Se1": {"Vzz_1e21_V_per_m2": -3.86, "asymmetry": 0.0}, "Se2": {"Vzz_1e21_V_per_m2": -4.17, "asymmetry": 0.0}, "Se3": {"Vzz_1e21_V_per_m2": -4.04, "asymmetry": 0.0}}}, "ground_state": {"method": "r²SCAN+rVV10", "program": "dft", "energy_above_hull_meV_per_atom": 88, "magnetic_order": "ferromagnetic", "kind_of_order_is_decided_in_this_method": false}, "notes_on_the_results": {"notes": ["At Te, Se1, Se2 and Se3, a coarser mesh of k-points may change the gradient by up to a quarter, or by 0.04 × 10²¹ V/m² where it is small.", "The remaining notes are on the crystal's structure and ground state.", "The magnetic order is undecided, since the lowest states are too close to rank with confidence. DFT often gives a metal weak moments that the real one lacks, so this one's may not be real."]}, "run_times": {"this_property": ["r²SCAN+rVV10 single point with electric field gradients, 2 runs (10 atoms, spin-polarised): 54 s (900 k-points) and 1.8 min (2,116 k-points) on 16 vCPUs (AMD EPYC)."]}}